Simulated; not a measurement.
{"formula": "Bi3In3S8", "space_group": "R-3m", "property": "surface energy and work function", "of": {"face": "(0 1 -1 2)", "termination": "half a plane of Bi2S2, with S at 0.14 Å beneath it as cut"}, "method": {"name": "r²SCAN+rVV10 on a slab", "program": "dft", "known_error": "In our r²SCAN tests, work functions were 0.2 eV too low on average and up to 0.7 (37 faces of 16 crystals), and five elements' mean surface energies within 21% of measurement; compounds' are untested."}, "notes": ["The surface stress is rough: in our test on one face of a metal, it went from 0.8 to 1.9 N/m with the mesh and the thickness.", "The cut leaves half of one plane on each side, and a face that ends in a whole plane can have very different values.", "The cut breaks 9.2 Bi–S (2.83 to 2.84 Å) and 6.2 In–S (2.57 Å) bonds per nm², for the two new faces together.", "The slab is bare and stoichiometric. A learned potential (PET-OMat) chose its cut and starting positions, from which r²SCAN+rVV10 relaxed it, with its middle held. A reconstruction may have been missed, and no other thickness was tried.", "The values leave out spin–orbit coupling."], "caution": "Some of these results are doubtful; see the notes after them.", "structure": {"cell": {"a": 8.145, "c": 19.346}, "sites": [["Bi", "9d", 0.5, 0, 0.5], ["In", "3a", 0, 0, 0], ["In", "6c", 0, 0, 0.3817], ["S", "6c", 0, 0, 0.2487], ["S", "18h", 0.1568, 0.8432, 0.0806]], "relaxed_in": "r²SCAN+rVV10", "starting_structure": "a calculated one from the Alexandria database", "slab": {"atoms": 28, "thickness_A": 11.4, "surface_cell": {"a": 7.98, "b": 8.15, "gamma": 90.0}}}, "values": {"surface_energy_J_per_m2": 0.31, "work_function_eV": null, "tensile_surface_stress_averaged_over_directions_N_per_m": 0.9, "outer_atoms_move_out_from_slab_middle_A": {"S": -0.13, "Bi": -0.49}}, "ground_state": {"method": "r²SCAN+rVV10", "program": "dft", "energy_above_hull_meV_per_atom": 125, "magnetic_order": "none"}, "notes_on_the_results": {"notes": ["The crystal has next to no gap, but the slab has one of 1.33 eV, and its Fermi level is taken at the middle of that. So its levels are unreliable, and aren't given as values.", "Relaxing forms new In–S bonds of 2.87 Å in place of severed ones.", "It moves In atoms by up to 2.1 Å, so the values are of a face that has rearranged, and may no longer end as it was cut.", "The atoms of so soft a crystal can stay where the learned potential left them, with forces under the limit, so the outer atoms' moves are unsure.", "The remaining notes are on the crystal's structure and ground state.", "Spin–orbit coupling takes the ground state's density of states at the Fermi level from 0.22 to 0.32 per eV per atom."]}, "run_times": {"this_property": ["The learned potential PET-OMat, first guess at the structure, which DFT may not use (14 atoms): 9 s on 4 vCPUs (AMD EPYC).", "The learned potential PET-OMat, screening and relaxations of candidate slabs, 3 runs (at most 112 atoms): from 90 s (1 face) to 11 min (13 faces) on 16 vCPUs, summing to 14 min.", "r²SCAN+rVV10 relaxation in a fixed cell, 4 runs (cell with vacuum): from 51 s (28 atoms, 25 k-points, 6 steps) to 1.9 min (56 atoms, 15 k-points, 11 steps) on 16 vCPUs (AMD EPYC), summing to 5.6 min.", "r²SCAN+rVV10 single point, 8 runs: from 21 s (14 atoms, 490 k-points) to 1.7 min (28 atoms, 308 k-points) on 16 vCPUs (AMD EPYC), summing to 8.5 min.", "r²SCAN+rVV10 single point with band energies, 2 runs (cell with vacuum): 62 s (28 atoms, 49 k-points, bands at 16 k-points) and 2.2 min (56 atoms, 28 k-points, bands at 17 k-points) on 16 vCPUs (AMD EPYC).", "Together these used 8.4 vCPU-hours.", "These runs were for 4 cuts of its faces together."]}}